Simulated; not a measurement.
{"formula": "SnGe2TeSe2", "space_group": "Cmc2_1", "property": "refractive index and optical absorption", "method": {"name": "r²SCAN+rVV10 by independent particles, moved to HSE06's gap, without excitons, local fields, phonons or spin–orbit coupling", "program": "dft", "known_error": "In our tests on 54 crystals with direct gaps over 1.2 eV, it missed the refractive index measured below the gap by 3% on average, while Abbe numbers were about a quarter too high, and absorption near the edge was often only half the measured."}, "notes": ["Local fields would lower the index and the absorption most for light polarised perpendicular to its layers. In our tests on four layered semiconductors, that index less the one within the layers was 0.2 to 0.6 too high, so a large birefringence may be half the real one, and a small one many times too small or of the wrong sign.", "Coordinates of k are in the reciprocal axes of the conventional cell.", "The remaining notes are on the crystal's structure and ground state.", "Without spin–orbit coupling, a narrow gap in r²SCAN+rVV10 of a compound of Sb, Te, Hg or Tl can be too wide as well as too narrow."], "caution": "Some of these results are doubtful; see the notes after them.", "structure": {"cell": {"a": 17.612, "b": 6.149, "c": 6.105}, "sites": [["Sn", "4a", 0, 0.2483, 0], ["Ge", "8b", 0.1678, 0.2053, 0.4546], ["Te", "4a", 0, 0.2531, 0.5088], ["Se", "8b", 0.1683, 0.2027, 0.0321]], "relaxed_in": "r²SCAN+rVV10", "starting_structure": "a calculated one from the Alexandria database"}, "values": {"refractive_index_at_long_wavelengths": 5.06, "electronic_permittivity": 25.6, "refractive_index_at_589_nm": 3.82, "refractive_index_at_589_nm_by_polarisation": {"along a": 4.87, "along b": 2.91, "along c": 3.5}, "birefringence_at_long_wavelengths": 0.327, "birefringence_at_589_nm": 1.959, "abbe_number": null, "onset_of_direct_absorption_at_1_per_μm_eV": 0.86, "onset_above_band_gap_eV": 0.07, "onset_of_direct_absorption_at_10_per_μm_eV": 0.99, "direct_absorption_at_589_nm_per_μm": 98, "efficiency_of_an_ideal_solar_cell_0.5_μm_thick_by_direct_absorption_percent": 24.1}, "ground_state": {"method": "r²SCAN+rVV10", "program": "dft", "energy_above_hull_meV_per_atom": 86, "magnetic_order": "none"}, "notes_on_the_results": {"notes": ["Every transition is moved up by 0.16 eV, which makes the least direct gap 0.86 eV, as in HSE06. The band gap in HSE06 is 0.78 eV, and without phonons nothing is absorbed between the two.", "The transition across r²SCAN+rVV10's least direct gap, at a point near k = (0.16, 0.51, 0.48), is allowed: its Kane energy 2|p|²/m is 1.15 eV, as a mean over polarisations (0.77 along a, 2.3 along b and 0.43 along c). Another strong transition lies only 0.10 eV higher, and isn't counted.", "The polarisations' onsets lie close together: their spread, from where one reaches 1 per μm to where all do, is 0.01 eV.", "Up to 8 eV, the mean ε₂, smoothed by 0.1 eV, has a peak of 45 at 2.0 eV.", "Light of 589 nm lies above the direct gap, so the index there is the real part of a complex one, which we haven't tested and which can change fast with the wavelength. The mean index doesn't rise from 656 nm to 486, where it is 6.27 and 2.83, so it has no Abbe number.", "Sunlight (AM1.5G) offers 55.5 mA/cm² above the band gap of 0.78 eV, of which a film 500 nm thick on a mirror, with no reflection at its front, absorbs 52.2 by direct transitions. With only the radiative loss of a perfect absorber with that gap, a film's efficiency would be 24.1%.", "Spin–orbit coupling, which is left out, narrows the least direct gap by 0.15 eV, and may move the onsets by as much.", "The onsets share the error of HSE06's gap. In our tests on 27 semiconductors to which it gave under 1 eV, HSE06 missed the measured gap by 0.2 eV on average."]}, "run_times": {"this_property": ["HSE06 single point with band energies (12 atoms, 75 k-points, bands at 9 k-points): 70 s on 16 vCPUs (AMD EPYC).", "r²SCAN+rVV10 single point with independent-particle optics (12 atoms, 120 k-points, 60-point k-mesh for the optics, 150 bands, k·p interpolation between the k-points): 91 s on 4 vCPUs (AMD EPYC).", "r²SCAN+rVV10 single point with independent-particle optics (12 atoms, 120 k-points, 1 k-point for the optics, 19 empty bands): 53 s on 4 vCPUs (AMD EPYC).", "Together these used 28 vCPU-minutes."]}}